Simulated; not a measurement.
{"formula": "NaEu(C2O4)(SO3)·3H2O", "space_group": "P-1", "property": "electric field gradients and quadrupole couplings", "method": {"name": "r²SCAN+rVV10", "program": "dft", "known_error": "In our tests on 74 crystals, none a known magnet or with a U, 83 quadrupole couplings lay typically 10% from the measured ones, but small ones can be far off, and in four salts with nearly degenerate d orbitals Fe's Mössbauer splittings were mostly 1.6 to 3 times too large."}, "notes": ["The gradients are for atoms at rest. Vzz is the tensor's principal value of largest size. A coupling is the size of eQVzz/h, for the isotope's tabulated quadrupole moment Q (Stone, IAEA, INDC(NDS)-0833, 2021). A site's number counts its element's sites in the structure's order.", "Spin–orbit coupling is left out, which can move the gradients at and beside Eu. In our tests it moved some heavy elements' by next to nothing, and Bi's in Bi₂Se₃ by over half.", "The gradients are those of the magnetic state, whose order, uneven filling of the orbitals or slight distortion can give a site a gradient or an asymmetry that the structure's symmetry forbids. Where it makes a site's atoms differ, the largest is given. An NQR line leaves out the hyperfine field of that order, which would split it.", "Our tests had no ²H. Where water or a CH₃, NH₃ or NH₄ group turns, a measured coupling is an average, and can be far smaller.", "The remaining notes are on the crystal's structure and ground state.", "r²SCAN puts Eu's filled 4f levels too high, which narrows the gap of a compound of divalent Eu or closes it, and its volume can be 5% too small. It also binds trivalent Eu too weakly, by about 0.6 eV for each Eu atom beyond its usual error, in our test against measurement.", "Beside the open 4f shell of trivalent Ce, Eu or Yb, the gap in r²SCAN+rVV10 usually opens at the 4f levels, and was 4 to 8 times too narrow in our tests on five oxides.", "r²SCAN+rVV10 can choose the wrong magnetic order, or give one to a crystal that really has none."], "caution": "Some of these results are doubtful; see the notes after them.", "values": {"sites": {"Na": {"Vzz_1e21_V_per_m2": -0.89, "asymmetry": 0.85, "Vzz_axis": "towards a neighbouring O", "isotope": "23Na", "quadrupole_coupling_size_MHz": 2.24, "highest_NQR_line_MHz": 1.25}, "Eu": {"Vzz_1e21_V_per_m2": null}, "H1": {"Vzz_1e21_V_per_m2": 3.49, "asymmetry": 0.12, "isotope": "2H", "quadrupole_coupling_size_MHz": 0.241, "highest_NQR_line_MHz": 0.188}, "H2": {"Vzz_1e21_V_per_m2": 3.89, "asymmetry": 0.11, "isotope": "2H", "quadrupole_coupling_size_MHz": 0.269, "highest_NQR_line_MHz": 0.209}, "H3": {"Vzz_1e21_V_per_m2": 3.49, "asymmetry": 0.09, "isotope": "2H", "quadrupole_coupling_size_MHz": 0.242, "highest_NQR_line_MHz": 0.187}, "H4": {"Vzz_1e21_V_per_m2": 3.17, "asymmetry": 0.1, "isotope": "2H", "quadrupole_coupling_size_MHz": 0.219, "highest_NQR_line_MHz": 0.17}, "H5": {"Vzz_1e21_V_per_m2": 3.64, "asymmetry": 0.12, "isotope": "2H", "quadrupole_coupling_size_MHz": 0.252, "highest_NQR_line_MHz": 0.196}, "H6": {"Vzz_1e21_V_per_m2": 3.86, "asymmetry": 0.1, "isotope": "2H", "quadrupole_coupling_size_MHz": 0.267, "highest_NQR_line_MHz": 0.207}, "C1": {"Vzz_1e21_V_per_m2": 3.72, "asymmetry": 0.31}, "C2": {"Vzz_1e21_V_per_m2": 3.78, "asymmetry": 0.28}, "S": {"Vzz_1e21_V_per_m2": -20.4, "asymmetry": 0.08, "isotope": "33S", "quadrupole_coupling_size_MHz": 34.3, "highest_NQR_line_MHz": 17.1}, "O1": {"Vzz_1e21_V_per_m2": -14.2, "asymmetry": 0.81, "isotope": "17O", "quadrupole_coupling_size_MHz": 8.78, "highest_NQR_line_MHz": 2.4}, "O2": {"Vzz_1e21_V_per_m2": 12.3, "asymmetry": 0.12, "isotope": "17O", "quadrupole_coupling_size_MHz": 7.63, "highest_NQR_line_MHz": 2.28}, "O3": {"Vzz_1e21_V_per_m2": -11.9, "asymmetry": 0.56, "isotope": "17O", "quadrupole_coupling_size_MHz": 7.38, "highest_NQR_line_MHz": 2.1}, "O4": {"Vzz_1e21_V_per_m2": -11.5, "asymmetry": 0.65, "isotope": "17O", "quadrupole_coupling_size_MHz": 7.13, "highest_NQR_line_MHz": 2.0}, "O5": {"Vzz_1e21_V_per_m2": -11.8, "asymmetry": 0.9, "isotope": "17O", "quadrupole_coupling_size_MHz": 7.3, "highest_NQR_line_MHz": 1.96}, "O6": {"Vzz_1e21_V_per_m2": 12.0, "asymmetry": 0.08, "isotope": "17O", "quadrupole_coupling_size_MHz": 7.42, "highest_NQR_line_MHz": 2.22}, "O7": {"Vzz_1e21_V_per_m2": 12.7, "asymmetry": 0.13, "isotope": "17O", "quadrupole_coupling_size_MHz": 7.89, "highest_NQR_line_MHz": 2.36}, "O8": {"Vzz_1e21_V_per_m2": -11.3, "asymmetry": 0.59, "isotope": "17O", "quadrupole_coupling_size_MHz": 6.99, "highest_NQR_line_MHz": 1.98}, "O9": {"Vzz_1e21_V_per_m2": -13.7, "asymmetry": 0.84, "isotope": "17O", "quadrupole_coupling_size_MHz": 8.48, "highest_NQR_line_MHz": 2.3}, "O10": {"Vzz_1e21_V_per_m2": -12.1, "asymmetry": 0.56, "isotope": "17O", "quadrupole_coupling_size_MHz": 7.48, "highest_NQR_line_MHz": 2.13}}}, "structure": {"cell": {"a": 6.279, "b": 8.388, "c": 9.484, "alpha": 89.16, "beta": 72.04, "gamma": 69.47}, "sites": [["Na", "2i", 0.2387, 0.4653, 0.0651], ["Eu", "2i", 0.3748, 0.1283, 0.3378], ["H", "2i", 0.0425, 0.2078, 0.9594], ["H", "2i", 0.1152, 0.7162, 0.8754], ["H", "2i", 0.0734, 0.0287, 0.7517], ["H", "2i", 0.1568, 0.1806, 0.7154], ["H", "2i", 0.4254, 0.6925, 0.1959], ["H", "2i", 0.4946, 0.4926, 0.7515], ["C", "2i", 0.0047, 0.4702, 0.5766], ["C", "2i", 0.4709, 0.9197, 0.0232], ["S", "2i", 0.2617, 0.7678, 0.55], ["O", "2i", 0.0028, 0.6977, 0.9648], ["O", "2i", 0.0054, 0.8847, 0.6348], ["O", "2i", 0.11, 0.42, 0.3129], ["O", "2i", 0.1284, 0.3157, 0.577], ["O", "2i", 0.1712, 0.0848, 0.778], ["O", "2i", 0.3746, 0.7029, 0.6727], ["O", "2i", 0.3888, 0.8929, 0.4837], ["O", "2i", 0.4055, 0.9065, 0.1604], ["O", "2i", 0.4711, 0.5711, 0.1667], ["O", "2i", 0.4935, 0.8152, 0.9215]], "relaxed_in": "r²SCAN+rVV10", "starting_structure": "a measured one from the Crystallography Open Database"}, "ground_state": {"method": "r²SCAN+rVV10", "program": "dft", "energy_above_hull_meV_per_atom": 64, "magnetic_order": "ferromagnetic", "kind_of_order_is_decided_in_this_method": false}, "notes_on_the_results": {"notes": ["In 10²¹ V/m², Vzz comes out as −5.73 (asymmetry 0.34) at Eu. That isn't given as a value, since the f shell isn't half full, and this calculation can't be relied on for which of its orbitals are filled.", "Where the asymmetry is near 1, Vzz's sign and axis say little.", "The remaining notes are on the crystal's structure and ground state.", "Its Eu has a moment of about 6 μB, which marks it as trivalent, or nearly so. The real trivalent ion has no moment in its ground state, since its orbital moment, which is left out here, cancels its spin. r²SCAN+rVV10 also puts its one empty majority-spin 4f level at or just above the Fermi level, which closes any real gap or makes it far too narrow.", "The magnetic order is undecided, since the lowest states are too close to rank with confidence."]}, "run_times": {"this_property": ["r²SCAN+rVV10 single point with electric field gradients (42 atoms, 96 k-points, spin-polarised): 2.8 min on 16 vCPUs (AMD EPYC)."]}}